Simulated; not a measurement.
{"formula": "InGeO3", "space_group": "C2/c", "property": "point defect", "of": {"defect": "Ge vacancy"}, "method": {"name": "r²SCAN supercell at one k-point, searched from several starting structures in PBEsol, corrected for its size, and set against HSE06's band edges", "program": "VASP 6.6.1, with our DFT code for the band edges and the permittivity, and pydefect 0.10.1 for the correction"}, "notes": ["Charges from +2 to −2 were calculated, in a supercell of 60 atoms whose images lie 9.7 Å apart. There, at one mean-value k-point, away from Γ, VASP relaxed 18 defect structures with PBEsol, and then, with r²SCAN, the best at each charge that the defect held. A relaxation stops, often at its first step in the second functional, once it is predicted to gain under 4 meV more in the first or 8 meV in the second, and that gain is counted. One that runs out of steps may have up to 50 meV left. The size correction (after Kumagai and Oba) uses a static permittivity taken as 11 to over 200 by axis. In our DFT code's perturbation theory with r²SCAN a polar vibration is imaginary, at 34i cm⁻¹, so the crystal has no static permittivity of its own, and that vibration is taken as real and very soft.", "The remaining notes are on the crystal's structure and ground state.", "The gap of an oxide of Zn, Cd, In or tetravalent Sn in r²SCAN is often half the real one."], "caution": "Some of these results are doubtful; see the notes after them.", "values": {"stable_charges": null, "transition_levels": null, "formation_energy_with_fermi_level_at_valence_band_top_eV": null, "formation_energy_with_fermi_level_in_mid_gap_eV": null}, "structure": {"cell": {"a": 10.461, "b": 9.669, "c": 5.635, "beta": 104.34}, "sites": [["In", "4e", 0, 0.1067, 0.25], ["In", "4e", 0, 0.6884, 0.25], ["Ge", "8f", 0.2173, 0.4111, 0.3027], ["O", "8f", 0.1118, 0.0614, 0.6218], ["O", "8f", 0.1491, 0.491, 0.5289], ["O", "8f", 0.1563, 0.2464, 0.2383]], "relaxed_in": "r²SCAN", "starting_structure": "a calculated one from the Open Quantum Materials Database"}, "ground_state": {"method": "r²SCAN", "program": "our DFT code", "energy_above_hull_meV_per_atom": 134, "magnetic_order": "none"}, "notes_on_the_results": {"notes": ["By its imaginary polar vibration the perfect crystal would distort at 0 K, and these numbers are for the undistorted form.", "The band edges are HSE06's, by our DFT code, 2.9 eV apart. Aligned by the mean electrostatic potential, HSE06's valence-band top lies 0.37 eV below r²SCAN's, and its conduction-band bottom 0.28 eV above r²SCAN's, whose gap is 2.21 eV with the supercell's settings. Unless it is said below, a deep level stays put while those edges move, so its depth changes by that edge's shift.", "The defect's levels aren't settled, since at a charge of +2, +1 and −2 the whole cell rearranged. Started from the same rearrangement, the perfect supercell gains nothing that matters in PBEsol, so the rearrangement is the defect's own, and reaches too far for this cell.", "The study goes on without counting those runs of the defect, so none of the numbers below is settled. That leaves no calculated state at a charge of +2 and +1, though one there may be stable. It may lie far lower, so any formation energy below may be far too high, and any charge beyond those that were calculated is a guess. Started from the distortion around one of the defect's states, the perfect supercell falls by 0.34 eV in PBEsol, and each state's energy may hold a gain of that kind. As the Fermi level rises through the gap, the defect's charge goes from 0 to −1, then −2. (0/−1) lies 1.54 eV above the valence-band top and 1.33 eV below the conduction-band bottom. (−1/−2) lies 2.21 eV above the valence-band top and 0.66 eV below the conduction-band bottom.", "At a charge of 0, one In atom nearby moves 3.5 Å, into the empty site, and then has 5 O at 2.03 to 2.32 Å. At a charge of −1, with one unpaired electron and 49% of the atoms' spin on one In, one In atom nearby moves 3.5 Å, into the empty site, and then has 5 O at 2.01 to 2.29 Å, and one Ge and one O have formed a bond of 2.23 Å. At a charge of −2, one In atom nearby moves 2.1 Å towards the site, and then has 4 O at 2.06 to 2.21 Å, while one other In atom moves 1.3 Å towards the site, and 4 atoms have between them formed 2 Ge–O bonds of 1.92 to 2.17 Å.", "Formation energy, not settled: −0.23 eV with the Fermi level in mid-gap (−0.23 eV at the valence-band top and −2.22 eV at the conduction-band bottom), under the conditions of growth that favour the defect most, with a chemical potential, counted from the element at 0 K, of 0.00 eV for Ge, in equilibrium with elemental Ge. Where the energy is below zero, the defect would form until it had moved the Fermi level. These energies put the crystal 134 meV per atom above its competing phases of other formulas, so it is taken as level with them, which narrows the chemical potentials' range or fixes them.", "At a charge of −1 the defect can capture a hole from the valence-band top, which frees 1.54 eV. Its luminescence isn't settled, since its levels aren't, so these numbers are only for information. The atoms then move, by 5.2 amu^½ Å in mass-weighted distance, and give 1.01 eV to phonons, so the emission peaks at 0.53 eV. Of that relaxation, 0.30 eV is the correction for the cell's size, mostly for the ions' polarisation beyond it. The motion and its forces are only those within the cell. By the forces that set off that motion, the phonons' mean energy is 31 meV, and so the Huang–Rhys factor is 33. That makes the band 0.42 eV wide at half its height in the cold, and 0.57 eV at 300 K. The two states' parabolas cross 0.07 eV up, which is the classical barrier to capture without light. Any error in HSE06's gap passes into these energies.", "At a charge of +2, +1, 0, −1 and −2 at least one starting structure didn't settle, or rearranged the whole cell, and is left out.", "These further numbers aren't settled. States at a charge of +2, +1 and −2 aren't counted, since the whole cell rearranged. If they are counted, then by r²SCAN's own states, at +2, +1, 0, −1 and −2, (+2/0) lies 1.26 eV above the valence-band top, the uncounted state at a charge of +1 misses being stable by 0.34 eV and the uncounted state at a charge of −2 misses being stable by 0.59 eV.", "At a charge of 0 and −1 it has in effect become In on Ge's site beside a vacancy of In. No barrier to that change was calculated, so a plain vacancy may persist, with other levels. Only the nearest neighbours are listed, so longer bonds may be left out."], "on_the_method": {"known_error": "This sort of defect wasn't checked systematically, but donors' levels deeper than 0.1 eV were 0.4 eV from measured ones on average, and anion vacancies' 0.6 eV; formation energies were 0.5 eV off for Schottky and Frenkel pairs, nearly all in halides, and a like calculation of neutral oxygen vacancies was 0.8 eV off."}}, "run_times": {"this_property": ["Our DFT code, r²SCAN single point (20 atoms, 36 k-points): 19 s on 4 vCPUs (Intel Xeon).", "Our DFT code, r²SCAN single point (20 atoms, 144 k-points): 9 s on 16 vCPUs (Intel Xeon).", "Our DFT code, HSE06 single point (20 atoms, 36 k-points): 77 s on 16 vCPUs (Intel Xeon).", "Our DFT code, r²SCAN single point with band energies (20 atoms, 75 k-points, bands at 4 k-points): 28 s on 4 vCPUs (Intel Xeon).", "Our DFT code, r²SCAN DFPT Γ-point phonons, permittivity and Born charges with their ground state (20 atoms, 60 k-points, further k-points of its own for the field's response): 2.9 min on 16 vCPUs (Intel Xeon).", "pydefect, finite-size charge corrections, 19 runs: 2 to 5 s each on 4 vCPUs (Intel Xeon), summing to 48 s.", "Its runs, timed or not, include those on the perfect crystal, and any on an element, but not those behind its hull of competing phases."]}}